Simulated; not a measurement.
{"formula": "WN", "space_group": "P-6m2", "property": "electron–phonon coupling and superconductivity", "method": {"name": "An attempt at harmonic phonons and their coupling to the electrons by linear response in PBEsol, with spin–orbit coupling", "program": "dft", "known_error": "In our tests on 11 heavy superconductors it gave 0.4 to 3.4 times the measured transition temperatures, and typically 0.8 times."}, "notes": ["It's in PBEsol since the DFT code's linear response in r²SCAN doesn't take spin–orbit coupling.", "The remaining notes are on the crystal's structure and ground state.", "A real form can lie above another if it is made at high pressure or temperature. DFT can also misrank two forms, as r²SCAN puts rutile above anatase, and hcp Co above bcc."], "values": {"electron_phonon_coupling_lambda": null, "superconducting_temperature_K": null}, "structure": {"cell": {"a": 2.852, "c": 2.891}, "sites": [["W", "1a", 0, 0, 0], ["N", "1d", "1/3", "2/3", 0.5]], "relaxed_in": "r²SCAN", "starting_structure": "a calculated one from the Materials Project"}, "ground_state": {"method": "r²SCAN", "program": "dft", "energy_above_hull_meV_per_atom": 326, "magnetic_order": "none"}, "notes_on_the_results": {"notes": ["No value is given. In PBEsol it has an imaginary harmonic phonon, of 14.6i meV at q = (0.33, 0.33, 0) in the reciprocal axes of the cell that is given. The crystal may distort, or be held by its atoms' own motion, or the functional may be wrong. In that phonon, N has 100% of the atoms' mean square displacement. That displacement is 100% along c. Of the mean square motion between N and its nearest neighbours (W), 43% is along the bonds and the rest across them. The run stops at the first plainly imaginary phonon, so any that it hadn't reached may be more so.", "The run wasn't on the structure given, but on the one to which it relaxes again in PBEsol without spin–orbit coupling.", "The remaining notes are on the crystal's structure and ground state.", "The crystal lies 326 meV per atom above another structure of this formula, one from OQMD in space group Pm-3m."]}, "run_times": {"this_property": ["PBEsol single point (2 atoms, 8×8×8 k-mesh): 1 s on 4 vCPUs (Intel Xeon).", "PBEsol relaxation, 2 runs (2 atoms, 5 steps): 8 s (5,508 k-points) and 35 s (23×23×23 k-mesh) on 4 vCPUs (AMD EPYC).", "PBEsol+SOC DFPT electron–phonon coupling with its ground state, Boltzmann resistivity and Eliashberg equations, stopped early after an imaginary phonon, 2 runs (2 atoms): 11 min (12×12×12 k-mesh, 6×6×6 q-mesh) and 23 min (15×15×15 k-mesh, 5×5×5 q-mesh) on 60 vCPUs (Intel Xeon).", "Together these used 34 vCPU-hours."]}}